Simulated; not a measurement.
{"material": "I4/mcm Nb₅Si₃(110) on Pnma Ru₂Si(010)", "family": "joints between two conductors", "design": {"substrate": "Ru2Si", "film": "Nb5Si3", "fit": 1}, "method": "One abrupt interface between two stoichiometric slabs in vacuum, at 0 K, with the film strained to the substrate. Indices are on the axes of each space group's standard setting. Each crystal was relaxed beforehand in r²SCAN+rVV10 in VASP. The learned potential PET-MAD ranked its faces and endings, and with D3 chose the arrangement, and but for magnetic metals and some other magnets set the film's thinning and inner displacements and each slab's far face, which DFT holds as they are. r²SCAN+rVV10 in our DFT code (PAW, 480 eV, dipole correction) relaxed up to 6 Å on each side of the interface, and the same atoms of each slab alone, for up to three pairs of endings. The values are those of the pair with the highest work of separation less the cost of its two cuts, which is the potential's less what the bare slabs gain in DFT.", "check_against_measurements": {"summary": "The works were compared with published values for 30 pairs. The 6 pairs of solid elements, whose values rest on estimated surface energies, were 0.27 J/m² off (root mean square), but the 24 of a metal on a carbide, nitride or boride, mostly measured as liquid drops and then raised by 28% (the median by which the solid metals' calculated surface energies exceed their liquids' measured surface tensions), were 1.3 J/m² too high on average, and their differences hardly beat predicting none (1.15 against 1.26 J/m²). The work functions of 41 faces, nearly all of elements, were 0.31 eV off, and 0.11 eV too low on average. Works between other compounds, and the distance, are unchecked. About a fifth of the library was added after this comparison: most of its magnets, ordered alloys and semimetals, every crystal of over 24 atoms, and those with Pr, Nd or a noble gas.", "properties": {"work of separation": {"bar": "missed, with an error in a change of 1.18 J/m², against a bar of 0.45 and 1.44 for predicting no change", "least_change_taken_as_resolved": "1.45 J/m²"}, "contact potential": {"bar": "missed, with an error in a change of 0.41 eV, against a bar of 0.30 and 0.82 for predicting no change", "least_change_taken_as_resolved": "0.45 eV"}}}, "warnings": ["Nothing tests how far the two crystals would react in time, or whether this interface could be grown. Other faces, endings or oxygen contents can give very different values."], "substrate": {"formula": "Ru2Si", "space_group": "Pnma", "lattice_lengths_A": [5.26, 4.004, 7.383], "face": "(010)", "cells_in_the_ending": 1, "outer_planes_before_relaxing": "Ru₄Si₂, Ru₄Si₂ at 2.0 Å", "on_the_relaxed_bare_face": "each element's outermost atom lies at a depth of 0.0 Å for Si and 0.0 Å for Ru", "bare_work_function_eV": 4.88}, "film": {"formula": "Nb5Si3", "space_group": "I4/mcm", "lattice_lengths_A": [10.031, 10.031, 5.051], "face": "(110)", "cells_in_the_ending": 1, "outer_planes_before_relaxing": "Nb₂, Nb₂Si at 1.0 Å, Si₂ at 2.1 Å", "on_the_relaxed_bare_face": "each element's outermost atom lies at a depth of 0.0 Å for Nb and 0.5 Å for Si", "note": "The lattice lengths are the unstrained crystal's, and the bare levels the strained film's.", "bare_work_function_eV": 4.03}, "fit": "2 cells of Nb₅Si₃(110) on 2 of Ru₂Si(010), with [001] along [100], in 77.7 Å² and 136 atoms; the film is strained by +4.1% and +4.1% in the plane and −2.1% along its normal", "values": {"work_of_separation_J_per_m2": 4.69, "shortest_distance_across_A": 2.35, "contact_potential_eV": -0.86}, "standard_errors": {"work_of_separation_J_per_m2": 0.05, "contact_potential_eV": 0.19}, "definitions": {"work_of_separation_J_per_m2": "The energy to part the interface into two relaxed slabs, with the film still strained.", "shortest_distance_across_A": "The shortest distance between an atom of the substrate and one of the film.", "contact_potential_eV": "The film's work function less the substrate's, on the bare faces that join.", "standard_errors": "Rough allowances for tied endings, a field in a slab, charge in r²SCAN's bands or a semimetal's gap on the k-mesh. They aren't statistical, and leave out the method's own error."}, "search": ["the learned potential PET-MAD, with D3's dispersion, relaxed 30 placings of 3 pairs of endings, and has a work of separation of 5.03 J/m² for this one", "Ru₂Si ends, before relaxing and in one cell of its face, in Ru₄Si₂, Ru₄Si₂ at 2.0 Å", "Nb₅Si₃ ends, before relaxing and in one cell of its face, in Nb₂, Nb₂Si at 1.0 Å, Si₂ at 2.1 Å"], "other_endings": ["in the same DFT with Nb₅Si₃ ending in Nb₂Si₂, Nb₂ at 1.5 Å, Nb₂Si at 2.5 Å, which ranks 0.09 J/m² behind: contact potential −0.48 eV and work of separation 4.58 J/m², with a bare work function of 4.40 eV for Nb₅Si₃ and Si–Ru nearest across (its joined cell's furthest atom, of Ru, moved 0.33 Å)", "in the same DFT with Nb₅Si₃ ending in Si₂, Nb₂Si at 1.1 Å, Nb₂ at 2.1 Å, which ranks 0.49 J/m² behind: contact potential −0.01 eV and work of separation 4.28 J/m², with a bare work function of 4.87 eV for Nb₅Si₃ and Si–Ru nearest across (its joined cell's furthest atom, of Ru, moved 0.87 Å)", "another pair of endings ties with the first, in this ranking or in the potential's alone, so its values could have come first"], "bonding": "shortest distance across 2.35 Å (Si–Ru, the film's atom first); contacts within 1.17 times their covalent radii and 0.7 Å of both atoms' shortest: Si–Ru 5.1 per nm² at 2.35–2.52 Å, Nb–Ru 23.2 per nm² at 2.35–3.15 Å, Nb–Si 10.3 per nm² at 2.41–2.92 Å", "structure": {"cell_A": [[5.26, 0.0, 0.0], [0.0, 14.767, 0.0], [0.0, 0.0, 38.4]], "symbols": "Ru Ru Ru Ru Si Si Ru Ru Ru Ru Si Si Ru Ru Ru Ru Si Si Ru Ru Ru Ru Si Si Ru Ru Ru Ru Si Si Ru Ru Ru Ru Si Si Ru Ru Ru Ru Si Si Ru Ru Ru Ru Si Si Ru Ru Ru Ru Si Si Ru Ru Ru Ru Si Si Ru Ru Ru Ru Si Si Ru Ru Ru Ru Si Si Nb Nb Si Si Nb Nb Si Nb Nb Si Si Nb Nb Si Nb Nb Nb Nb Si Si Nb Nb Si Nb Nb Si Si Nb Nb Si Nb Nb Nb Nb Si Si Nb Nb Si Nb Nb Si Si Nb Nb Si Nb Nb Nb Nb Si Si Nb Nb Si Nb Nb Si Si Nb Nb Si Nb Nb", "substrate_atoms": 72, "positions_from_the_learned_potential_A": [[0.08, 5.8, 7.28], [2.71, 5.28, 7.28], [0.93, 3.07, 7.18], [3.56, 0.62, 7.18], [1.03, 0.62, 7.2], [3.66, 3.07, 7.2], [5.18, 1.59, 9.24], [2.55, 2.1, 9.24], [4.41, 4.21, 9.16], [1.77, 6.87, 9.16], [4.19, 6.74, 9.15], [1.56, 4.34, 9.15], [0.1, 5.84, 11.17], [2.73, 5.24, 11.17], [0.86, 3.22, 11.19], [3.49, 0.47, 11.19], [1.08, 0.74, 11.18], [3.71, 2.96, 11.18], [5.11, 1.56, 13.2], [2.52, 2.16, 13.04], [4.47, 4.19, 13.2], [1.83, 6.89, 13.2], [4.25, 6.64, 13.28], [1.63, 4.43, 13.28], [0.25, 5.82, 15.26], [2.88, 5.25, 15.25], [1.17, 2.97, 15.26], [3.18, 0.74, 15.22], [0.8, 0.62, 15.29], [3.86, 2.96, 15.17], [5.12, 1.45, 17.51], [2.46, 2.03, 17.69], [4.58, 4.09, 17.13], [1.95, 6.98, 17.12], [4.29, 6.76, 17.18], [1.66, 4.33, 17.18], [0.08, 13.18, 7.28], [2.71, 12.67, 7.28], [0.93, 10.45, 7.18], [3.56, 8.0, 7.18], [1.03, 8.01, 7.2], [3.66, 10.45, 7.2], [5.18, 8.97, 9.24], [2.55, 9.49, 9.24], [4.41, 11.59, 9.16], [1.77, 14.25, 9.16], [4.19, 14.12, 9.15], [1.56, 11.72, 9.15], [0.1, 13.22, 11.17], [2.73, 12.62, 11.17], [0.86, 10.61, 11.19], [3.49, 7.85, 11.19], [1.08, 8.12, 11.18], [3.71, 10.34, 11.18], [5.14, 8.91, 13.04], [2.49, 9.51, 13.19], [4.33, 11.53, 13.16], [1.7, 14.31, 13.17], [4.1, 14.06, 13.17], [1.48, 11.78, 13.17], [0.02, 13.17, 15.04], [2.65, 12.67, 15.04], [0.56, 10.34, 15.21], [3.8, 8.1, 15.25], [1.22, 8.11, 15.17], [3.45, 10.46, 15.29], [5.1, 9.04, 17.68], [2.5, 9.63, 17.53], [4.22, 11.71, 17.28], [1.57, 14.13, 17.28], [4.08, 14.12, 16.75], [1.46, 11.71, 16.76], [5.0, 9.25, 31.17], [2.42, 9.24, 31.17], [3.71, 6.9, 31.22], [3.71, 11.59, 31.22], [1.08, 6.66, 30.0], [1.08, 11.84, 30.0], [1.07, 9.25, 28.99], [3.71, 10.74, 28.76], [3.72, 7.75, 28.75], [2.4, 12.93, 27.9], [5.03, 12.94, 27.9], [1.09, 7.69, 26.89], [1.08, 10.8, 26.89], [3.71, 9.24, 26.67], [3.71, 11.86, 25.8], [3.71, 6.63, 25.8], [2.38, 9.25, 24.39], [5.04, 9.24, 24.39], [1.08, 6.85, 24.39], [1.08, 11.64, 24.39], [3.59, 6.66, 23.05], [3.84, 11.82, 23.05], [3.72, 9.23, 22.06], [1.25, 10.75, 21.88], [0.92, 7.74, 21.88], [5.21, 12.93, 21.07], [2.59, 12.94, 21.08], [3.51, 7.69, 19.81], [3.94, 10.74, 19.82], [1.19, 9.22, 19.62], [1.35, 11.97, 19.13], [0.79, 6.4, 19.08], [2.37, 1.86, 31.17], [5.05, 1.86, 31.17], [1.08, 14.29, 31.22], [1.08, 4.21, 31.22], [3.71, 14.04, 30.0], [3.71, 4.45, 30.0], [3.7, 1.87, 28.99], [1.08, 3.36, 28.76], [1.09, 0.36, 28.75], [5.03, 5.55, 27.9], [2.4, 5.55, 27.9], [3.72, 0.31, 26.89], [3.71, 3.42, 26.89], [1.08, 1.86, 26.67], [1.08, 4.47, 25.8], [1.08, 14.02, 25.8], [5.01, 1.86, 24.39], [2.41, 1.86, 24.39], [3.71, 14.23, 24.39], [3.71, 4.26, 24.39], [1.2, 14.05, 23.05], [0.96, 4.45, 23.05], [1.08, 1.88, 22.06], [3.56, 3.37, 21.88], [3.88, 0.36, 21.88], [2.2, 5.57, 21.09], [4.83, 5.53, 21.09], [1.3, 0.36, 19.83], [0.88, 3.41, 19.81], [3.83, 1.89, 19.62], [3.42, 4.7, 19.07], [3.97, 13.92, 19.13]], "relaxed_positions_A": [[0.08, 5.8, 7.28], [2.71, 5.28, 7.28], [0.93, 3.07, 7.18], [3.56, 0.62, 7.18], [1.03, 0.62, 7.2], [3.66, 3.07, 7.2], [5.18, 1.59, 9.24], [2.55, 2.1, 9.24], [4.41, 4.21, 9.16], [1.77, 6.87, 9.16], [4.19, 6.74, 9.15], [1.56, 4.34, 9.15], [0.1, 5.84, 11.17], [2.73, 5.24, 11.17], [0.86, 3.22, 11.19], [3.49, 0.47, 11.19], [1.08, 0.74, 11.18], [3.71, 2.96, 11.18], [5.17, 1.58, 13.19], [2.54, 2.13, 13.06], [4.46, 4.2, 13.19], [1.83, 6.87, 13.19], [4.27, 6.67, 13.27], [1.64, 4.41, 13.27], [0.22, 5.82, 15.24], [2.85, 5.26, 15.24], [1.13, 3.02, 15.28], [3.28, 0.73, 15.23], [0.89, 0.64, 15.27], [3.83, 2.99, 15.15], [5.14, 1.44, 17.61], [2.47, 2.0, 17.74], [4.56, 4.09, 17.12], [1.93, 6.99, 17.12], [4.31, 6.75, 17.2], [1.68, 4.33, 17.21], [0.08, 13.18, 7.28], [2.71, 12.67, 7.28], [0.93, 10.45, 7.18], [3.56, 8.0, 7.18], [1.03, 8.01, 7.2], [3.66, 10.45, 7.2], [5.18, 8.97, 9.24], [2.55, 9.49, 9.24], [4.41, 11.59, 9.16], [1.77, 14.25, 9.16], [4.19, 14.12, 9.15], [1.56, 11.72, 9.15], [0.1, 13.22, 11.17], [2.73, 12.62, 11.17], [0.86, 10.61, 11.19], [3.49, 7.85, 11.19], [1.08, 8.12, 11.18], [3.71, 10.34, 11.18], [5.17, 8.94, 13.06], [2.54, 9.49, 13.19], [4.37, 11.54, 13.17], [1.74, 14.31, 13.17], [4.15, 14.09, 13.18], [1.52, 11.75, 13.18], [0.05, 13.19, 15.05], [2.68, 12.65, 15.06], [0.65, 10.35, 15.23], [3.76, 8.06, 15.28], [1.2, 8.09, 15.15], [3.53, 10.44, 15.27], [5.1, 9.07, 17.73], [2.52, 9.65, 17.62], [4.27, 11.69, 17.27], [1.63, 14.15, 17.27], [4.13, 14.1, 16.8], [1.5, 11.74, 16.8], [4.95, 9.24, 31.23], [2.37, 9.24, 31.23], [3.66, 6.9, 31.28], [3.66, 11.58, 31.28], [1.03, 6.65, 30.06], [1.03, 11.83, 30.07], [1.02, 9.24, 29.05], [3.66, 10.74, 28.82], [3.67, 7.74, 28.82], [2.35, 12.93, 27.96], [4.98, 12.93, 27.96], [1.04, 7.68, 26.95], [1.03, 10.8, 26.95], [3.66, 9.24, 26.73], [3.66, 11.85, 25.86], [3.66, 6.63, 25.86], [2.33, 9.24, 24.45], [4.99, 9.24, 24.45], [1.03, 6.84, 24.45], [1.03, 11.64, 24.45], [3.6, 6.65, 23.1], [3.72, 11.82, 23.1], [3.68, 9.23, 22.09], [1.12, 10.73, 21.93], [0.97, 7.74, 21.93], [5.08, 12.91, 21.12], [2.45, 12.95, 21.12], [3.53, 7.67, 19.83], [3.78, 10.75, 19.81], [1.15, 9.18, 19.68], [1.21, 11.91, 19.19], [0.85, 6.37, 19.12], [2.32, 1.86, 31.23], [5.0, 1.85, 31.23], [1.03, 14.28, 31.28], [1.03, 4.2, 31.28], [3.66, 14.04, 30.06], [3.66, 4.45, 30.07], [3.65, 1.86, 29.05], [1.03, 3.35, 28.82], [1.04, 0.35, 28.82], [4.98, 5.54, 27.96], [2.35, 5.55, 27.96], [3.67, 0.3, 26.95], [3.66, 3.41, 26.95], [1.03, 1.85, 26.73], [1.03, 4.47, 25.86], [1.03, 14.01, 25.86], [4.96, 1.86, 24.45], [2.36, 1.85, 24.45], [3.66, 14.22, 24.45], [3.66, 4.25, 24.45], [1.09, 14.04, 23.1], [0.97, 4.44, 23.09], [1.05, 1.86, 22.09], [3.6, 3.35, 21.93], [3.75, 0.36, 21.93], [2.25, 5.55, 21.15], [4.88, 5.54, 21.14], [1.15, 0.34, 19.81], [0.91, 3.42, 19.83], [3.78, 1.91, 19.68], [3.48, 4.72, 19.12], [3.84, 13.95, 19.19]], "largest_force_eV_per_A": 0.05}, "run_times": ["structure search with the learned potential PET-MAD and D3 (136 atoms): 305 s on 16 vCPUs (AMD EPYC).", "r²SCAN+rVV10 relaxation of a slab in our DFT code, 7 runs (64 to 136 atoms): 100 to 578 s each on 16 vCPUs (Intel Xeon).", "r²SCAN+rVV10 single point of a slab in our DFT code, 7 runs (64 to 136 atoms): 51 to 229 s each on 16 vCPUs (Intel Xeon)."]}